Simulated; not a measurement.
{"material": "amorphous SiO₂/largely crystalline HfO₂ with an oxide layer of 75% Sn and 25% Y", "family": "dipole layers between amorphous silica and largely crystalline hafnia", "design": {"dopant": "Sn", "codopant": "Y", "share": 25}, "added_cations_1e14_per_cm2": {"Sn": 5.44, "Y": 1.81}, "method": "Learned potentials made this structure. NEP89 quenched the two films, and PET-MAD relaxed them, and then, with every mass set to 25 u, melted the middle of the stack at 5000 K, held it at 3200 K for 4.5 ps, cooled it to 1400 K in 9 ps and then to 100 K, and relaxed it. r²SCAN at 500 eV (PAW, Γ point, dipole correction) then relaxed it for up to 12 steps, towards 0.12 eV/Å. Atoms tagged 0 stayed where the potentials put them, and those tagged 2 moved as one body. The undoped stacks' and crystalline oxides' values were calculated beforehand in the DFT code, with the same PAW files. A threshold shift is the vacuum step of a blank, which is the same stack with a layer of HfO₂, less this stack's.", "check_against_measurements": "This method missed its check: for six elements, differences between mean shifts were 0.32 V off, where 0.25 was allowed and predicting no change gives 0.44. That supports a large change's direction, and not its size. The other quantities are unchecked. No measured shift was compared for Sn. Measured with Y alone, in other stacks: −0.14 V for 0.1 nm of its oxide, and −0.22 V for 0.7 nm (Zheng et al., IEEE Transactions on Electron Devices, 2022).", "limits": "There is no silicon channel, gate metal or fixed charge, and the layer was put at the interface by hand. The potentials have no explicit long-range electrostatics. PET-MAD's energies favour large dipoles more than r²SCAN's do, so it probably exaggerates differences between layers. The slab's free faces can set its gap. The melt's height is fixed by an assumed volume for each oxide, which the added thickness mostly repeats.", "note": "This is one small glass. Its step scatters from glass to glass by 0.6 to 1.2 V, depending on the layer, so only the mean of many is a prediction. A state's shares are as the DFT code divides it among the atoms, and another division would give other shares.", "zero_of_the_shifts": "The blank only adds HfO₂ to HfO₂, which should shift nothing, yet its vacuum step lies 0.26 ± 0.05 V from that of the stack with no layer, for an unknown cause. So the zero of these shifts is unsure by about that much, and those from the blank were mostly more negative than the measured ones. This layer's mean shift is negative from the blank and positive from the stack with no layer, so the calculation doesn't show which way it moves a threshold.", "threshold_shift_of_all_cells_V": {"mean": -0.056, "standard_error": 0.067, "cells": 123, "mean_from_the_stack_with_no_layer": 0.187}, "r2SCAN": {"vacuum_step_hafnia_less_silica_eV": -0.887, "slab_gap_eV": 2.675, "highest_filled_state_shares": {"Si": 0.0, "O": 0.95, "Hf": 0.05, "Sn": 0.0, "Y": 0.0}, "lowest_empty_state_shares": {"Si": 0.03, "O": 0.61, "Hf": 0.06, "Sn": 0.31, "Y": 0.0}, "threshold_shift_V": -0.965, "largest_force_left_eV_per_angstrom": 0.104, "dopants": {"Sn": {"effective_coordination_number": 4.75, "oxygen_bond_angstrom": 2.013, "share_of_its_oxygens_on_Si": 0.41, "share_of_its_oxygens_on_Hf": 0.67}, "Y": {"effective_coordination_number": 4.63, "oxygen_bond_angstrom": 2.234, "share_of_its_oxygens_on_Si": 0.8, "share_of_its_oxygens_on_Hf": 0.4}}, "Si_O_Si_bridges": 40, "oxygens_on_one_Si": 16, "O_O_bonds": 0}, "structure_from_the_learned_potentials": {"cell_angstrom": [10.5, 10.5, 29.0], "elements": "Si Si Si O O O O O Si O O O O O O O O O Si O Si O O O Si O O O O O Si O Si O O Si Si O Si Si Si O O O Si O O O Si O O Si O Si Si O O O O O O O O Si O O O Si Si O Si Si Hf O O Hf Hf O Hf O O O O O O Hf O Hf O Hf Hf O O Hf Hf O O O O Hf O O Hf O O O O Hf Hf Hf O Hf O O O O O Hf O O O O O Hf O Hf Hf O Hf O O O Hf O Hf O O O O O Hf O O O Sn O O O Sn O O Sn Y Sn O O O O Y O O Sn O Sn O O O", "tags": "10100011001001011011010010101011010110001111011001101101000110010101100012212221222112122222121212221112112111221111212111212122111122222121112111111111111111111111111", "positions_angstrom": [[5.063, 5.17, 11.73], [5.356, 6.507, 5.839], [5.507, 1.566, 9.18], [4.18, 5.397, 5.678], [1.628, 4.806, 5.606], [1.114, 8.47, 7.773], [4.382, 2.042, 10.3], [6.689, 2.102, 16.328], [8.049, 5.33, 6.051], [6.78, 2.412, 8.504], [7.839, 3.57, 18.239], [6.089, 2.103, 5.987], [2.906, 4.525, 7.902], [2.717, 1.562, 12.359], [0.042, 10.028, 5.974], [8.208, 2.876, 12.096], [5.798, 3.72, 11.72], [6.75, 5.894, 5.245], [3.002, 5.578, 9.179], [6.003, 9.192, 12.074], [1.043, 8.726, 6.181], [5.407, 8.162, 9.769], [2.514, 9.02, 5.621], [9.442, 9.755, 8.307], [0.5, 1.732, 9.482], [4.476, 9.098, 7.525], [0.614, 9.52, 13.079], [7.927, 3.803, 6.559], [6.484, 5.526, 16.217], [8.487, 1.21, 6.756], [6.782, 3.126, 12.86], [1.856, 0.992, 9.956], [0.017, 8.71, 8.931], [0.059, 1.84, 12.509], [3.513, 2.834, 5.965], [8.131, 8.288, 15.485], [9.151, 1.541, 11.799], [0.571, 7.324, 5.52], [4.574, 1.642, 6.338], [4.758, 7.742, 8.359], [3.182, 1.064, 10.87], [9.59, 1.358, 10.237], [6.142, 0.213, 9.828], [4.433, 7.204, 15.315], [0.358, 5.767, 5.959], [0.779, 3.269, 9.841], [0.588, 9.019, 10.424], [5.62, 6.753, 7.421], [9.351, 6.058, 8.485], [1.589, 5.622, 9.962], [9.346, 5.013, 9.734], [4.083, 9.208, 5.944], [4.184, 5.317, 10.349], [0.325, 4.691, 10.427], [9.804, 0.37, 7.178], [9.568, 7.445, 9.207], [4.896, 7.964, 5.22], [0.142, 5.61, 7.58], [4.504, 1.344, 7.943], [8.355, 0.293, 12.397], [1.293, 0.995, 14.668], [0.369, 1.413, 7.883], [4.37, 0.25, 5.52], [1.436, 1.916, 13.299], [9.456, 5.36, 5.224], [1.601, 3.358, 14.035], [3.315, 7.041, 8.525], [0.536, 8.315, 11.941], [5.35, 9.53, 10.65], [8.207, 6.273, 7.371], [3.06, 4.377, 6.279], [7.349, 2.369, 6.967], [5.974, 7.412, 18.076], [9.93, 5.219, 23.724], [6.433, 8.026, 23.779], [8.502, 5.084, 19.476], [1.183, 9.177, 23.348], [9.932, 10.469, 23.725], [8.18, 3.927, 23.353], [4.381, 8.664, 17.868], [1.182, 7.707, 21.958], [1.18, 5.183, 21.766], [2.93, 5.22, 23.72], [9.752, 8.002, 15.527], [10.273, 1.152, 20.019], [2.932, 1.344, 22.25], [7.386, 8.205, 16.898], [8.183, 9.176, 23.353], [6.428, 2.777, 23.78], [6.43, 1.34, 22.255], [1.181, 3.927, 23.348], [8.179, 2.456, 21.966], [7.902, 0.62, 18.156], [2.932, 6.593, 22.25], [7.87, 9.927, 19.776], [4.69, 10.433, 21.767], [2.503, 4.162, 19.384], [2.932, 8.03, 23.775], [4.687, 5.184, 21.768], [4.682, 3.927, 23.35], [2.955, 1.35, 20.148], [3.414, 2.446, 15.978], [0.538, 10.233, 18.67], [8.182, 7.706, 21.964], [9.852, 6.484, 20.145], [10.364, 4.057, 19.58], [8.18, 5.18, 21.77], [1.164, 5.758, 19.573], [6.392, 2.164, 18.55], [3.074, 7.482, 16.709], [4.684, 7.708, 21.962], [9.929, 1.341, 22.253], [1.26, 1.649, 17.887], [2.293, 9.52, 19.164], [7.429, 7.415, 14.306], [9.55, 9.094, 19.244], [8.18, 10.431, 21.77], [1.423, 2.617, 16.075], [6.431, 5.217, 23.727], [1.347, 6.83, 17.876], [3.829, 10.072, 10.891], [4.849, 0.862, 17.921], [1.18, 10.432, 21.766], [1.309, 2.546, 19.664], [9.934, 8.029, 23.776], [4.136, 10.146, 19.405], [4.685, 9.177, 23.351], [1.179, 2.456, 21.959], [0.126, 6.105, 16.318], [6.578, 6.132, 19.669], [6.51, 1.065, 20.191], [7.039, 4.27, 14.025], [6.433, 6.591, 22.254], [4.682, 2.458, 21.96], [9.93, 6.592, 22.252], [6.432, 10.467, 23.729], [2.933, 10.47, 23.719], [4.143, 5.268, 13.104], [2.929, 2.779, 23.774], [4.363, 6.12, 17.904], [8.037, 4.286, 16.197], [2.968, 6.534, 20.204], [9.932, 2.779, 23.777], [8.04, 9.931, 15.002], [4.324, 5.105, 19.631], [9.634, 7.548, 12.201], [8.958, 5.691, 17.566], [2.161, 9.196, 16.248], [0.698, 9.526, 15.026], [10.226, 10.358, 16.673], [6.271, 6.18, 12.251], [6.704, 10.379, 13.425], [1.946, 5.582, 13.302], [5.76, 6.119, 14.391], [6.201, 8.895, 19.543], [1.788, 7.35, 12.203], [9.34, 5.285, 14.94], [0.126, 4.856, 12.012], [8.66, 5.857, 12.787], [5.302, 3.498, 19.343], [9.43, 2.6, 15.85], [8.549, 0.938, 16.339], [0.974, 4.368, 16.739], [4.864, 1.2, 15.89], [1.716, 6.624, 15.212], [5.293, 10.128, 14.858], [6.159, 1.807, 13.549]]}, "structure_after_r2SCAN": {"cell_angstrom": [10.5, 10.5, 29.0], "elements": "Si Si Si O O O O O Si O O O O O O O O O Si O Si O O O Si O O O O O Si O Si O O Si Si O Si Si Si O O O Si O O O Si O O Si O Si Si O O O O O O O O Si O O O Si Si O Si Si Hf O O Hf Hf O Hf O O O O O O Hf O Hf O Hf Hf O O Hf Hf O O O O Hf O O Hf O O O O Hf Hf Hf O Hf O O O O O Hf O O O O O Hf O Hf Hf O Hf O O O Hf O Hf O O O O O Hf O O O Sn O O O Sn O O Sn Y Sn O O O O Y O O Sn O Sn O O O", "tags": "10100011001001011011010010101011010110001111011001101101000110010101100012212221222112122222121212221112112111221111212111212122111122222121112111111111111111111111111", "positions_angstrom": [[5.213, 5.179, 11.584], [5.356, 6.507, 5.839], [5.552, 1.532, 9.148], [4.18, 5.397, 5.678], [1.628, 4.806, 5.606], [1.114, 8.47, 7.773], [4.501, 2.034, 10.296], [6.961, 2.12, 15.991], [8.049, 5.33, 6.051], [6.78, 2.412, 8.504], [8.128, 3.433, 17.884], [6.089, 2.103, 5.987], [2.906, 4.525, 7.902], [2.842, 1.631, 12.253], [0.042, 10.028, 5.974], [8.369, 2.857, 11.975], [6.019, 3.77, 11.49], [6.75, 5.894, 5.245], [3.037, 5.577, 9.154], [6.146, 9.14, 11.97], [1.043, 8.726, 6.181], [5.441, 8.111, 9.751], [2.514, 9.02, 5.621], [9.442, 9.755, 8.307], [0.621, 1.72, 9.444], [4.476, 9.098, 7.525], [0.938, 9.596, 12.914], [7.927, 3.803, 6.559], [6.727, 5.616, 16.002], [8.487, 1.21, 6.756], [6.932, 3.154, 12.671], [1.996, 0.996, 9.862], [0.017, 8.71, 8.931], [0.172, 1.822, 12.537], [3.513, 2.834, 5.965], [8.384, 8.325, 15.229], [9.304, 1.521, 11.754], [0.571, 7.324, 5.52], [4.574, 1.642, 6.338], [4.758, 7.742, 8.359], [3.293, 1.055, 10.812], [9.752, 1.315, 10.217], [6.195, 0.158, 9.733], [4.63, 7.281, 15.032], [0.358, 5.767, 5.959], [0.869, 3.266, 9.772], [0.694, 9.063, 10.346], [5.62, 6.753, 7.421], [9.351, 6.058, 8.485], [1.63, 5.63, 9.937], [9.381, 5.008, 9.738], [4.083, 9.208, 5.944], [4.248, 5.292, 10.262], [0.389, 4.668, 10.365], [9.804, 0.37, 7.178], [9.577, 7.439, 9.225], [4.896, 7.964, 5.22], [0.142, 5.61, 7.58], [4.504, 1.344, 7.943], [8.487, 0.264, 12.281], [1.652, 1.047, 14.586], [0.369, 1.413, 7.883], [4.37, 0.25, 5.52], [1.598, 1.964, 13.222], [9.456, 5.36, 5.224], [1.779, 3.428, 13.903], [3.315, 7.041, 8.525], [0.807, 8.35, 11.834], [5.423, 9.494, 10.594], [8.207, 6.273, 7.371], [3.06, 4.377, 6.279], [7.349, 2.369, 6.967], [6.305, 7.219, 17.704], [10.237, 4.985, 23.302], [6.741, 7.792, 23.357], [8.805, 4.873, 19.165], [1.491, 8.943, 22.926], [10.239, 10.235, 23.303], [8.488, 3.692, 22.931], [4.785, 8.56, 17.525], [1.489, 7.473, 21.536], [1.488, 4.949, 21.344], [3.238, 4.985, 23.297], [10.001, 8.036, 15.229], [10.597, 0.906, 19.581], [3.239, 1.109, 21.827], [7.732, 8.172, 16.67], [8.491, 8.942, 22.93], [6.736, 2.542, 23.358], [6.738, 1.106, 21.833], [1.488, 3.693, 22.925], [8.487, 2.222, 21.544], [8.182, 0.524, 17.773], [3.24, 6.359, 21.827], [8.28, 9.744, 19.318], [4.997, 10.198, 21.345], [2.816, 3.92, 18.95], [3.24, 7.795, 23.353], [4.994, 4.949, 21.346], [4.989, 3.693, 22.928], [3.274, 1.165, 19.746], [3.793, 2.721, 15.731], [1.002, 9.978, 18.229], [8.49, 7.472, 21.541], [10.176, 6.263, 19.74], [10.618, 3.809, 19.231], [8.488, 4.946, 21.347], [1.451, 5.499, 19.094], [6.681, 2.009, 18.202], [3.336, 7.461, 16.531], [4.992, 7.473, 21.539], [10.237, 1.107, 21.83], [1.63, 1.508, 17.494], [2.736, 9.295, 18.893], [7.631, 7.462, 14.068], [9.95, 8.904, 18.75], [8.488, 10.197, 21.348], [1.811, 2.765, 15.926], [6.738, 4.983, 23.304], [1.564, 6.87, 17.606], [3.919, 10.06, 10.874], [5.116, 0.8, 17.527], [1.487, 10.198, 21.343], [1.6, 2.328, 19.318], [10.242, 7.794, 23.354], [4.549, 10.01, 19.067], [4.993, 8.943, 22.928], [1.487, 2.222, 21.536], [0.32, 6.183, 16.075], [6.804, 5.925, 19.317], [6.747, 0.816, 19.774], [7.201, 4.298, 13.831], [6.74, 6.356, 21.831], [4.99, 2.224, 21.538], [10.238, 6.358, 21.829], [6.74, 10.233, 23.306], [3.24, 10.236, 23.296], [4.339, 5.206, 12.981], [3.237, 2.545, 23.351], [4.564, 6.015, 17.523], [8.274, 4.278, 15.915], [3.226, 6.298, 19.784], [10.239, 2.544, 23.355], [8.184, 9.952, 14.795], [4.615, 4.937, 19.22], [9.948, 7.553, 12.174], [9.178, 5.623, 17.278], [2.248, 9.201, 16.282], [0.996, 9.57, 14.838], [10.429, 10.368, 16.343], [6.4, 6.223, 12.067], [6.825, 10.382, 13.267], [2.146, 5.624, 13.089], [5.955, 6.168, 14.178], [6.635, 8.68, 19.189], [2.087, 7.412, 12.001], [9.581, 5.307, 14.687], [0.25, 4.824, 11.949], [8.843, 5.897, 12.615], [5.605, 3.343, 18.989], [9.669, 2.671, 15.512], [8.847, 0.998, 16.016], [1.201, 4.456, 16.684], [5.109, 1.336, 15.558], [1.941, 6.653, 14.979], [5.354, 10.187, 14.602], [6.248, 1.84, 13.322]]}, "run_times": ["melt and quench of 2 cells with the learned potential PET-MAD, 64 runs (167 atoms): 2,192 to 5,399 s each on 4 vCPUs (AMD EPYC, Intel Xeon).", "r²SCAN relaxation, 127 runs (167 atoms): 117 to 1,279 s each on 16 vCPUs (AMD EPYC, Intel Xeon).", "HSE06 single point, 4 runs (167 atoms): 496 to 995 s each on 16 vCPUs (AMD EPYC, Intel Xeon)."]}